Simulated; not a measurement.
{"formula": "La2Pt3Al5", "space_group": "Ibam", "property": "electric field gradients and quadrupole couplings", "method": {"name": "r²SCAN", "program": "dft", "known_error": "These runs use's own PAW data, which differ from the ground state's."}, "notes": ["The gradients are for atoms at rest. Vzz is the tensor's principal value of largest size. A coupling is the size of eQVzz/h, for the isotope's tabulated quadrupole moment Q (Stone, IAEA, INDC(NDS)-0833, 2021). A site's number counts its element's sites in the structure's order.", "Spin–orbit coupling is left out, which can move the gradients at and beside Pt. In our tests it moved some heavy elements' by next to nothing, and Bi's in Bi₂Se₃ by over half."], "caution": "Some of these results are doubtful; see the notes after them.", "values": {"sites": {"La": {"Vzz_1e21_V_per_m2": 3.12, "asymmetry": 0.03, "isotope": "139La", "quadrupole_coupling_size_MHz": 15.5, "highest_NQR_line_MHz": 3.33}, "Pt1": {"Vzz_1e21_V_per_m2": -11.5, "asymmetry": 0.67, "Vzz_axis": "along a"}, "Pt2": {"Vzz_1e21_V_per_m2": 19.1, "asymmetry": 0.68, "Vzz_axis": "along c"}, "Al1": {"Vzz_1e21_V_per_m2": -1.94, "asymmetry": 0.57, "isotope": "27Al", "quadrupole_coupling_size_MHz": 6.89, "highest_NQR_line_MHz": 1.96}, "Al2": {"Vzz_1e21_V_per_m2": 0.82, "asymmetry": 0.17, "isotope": "27Al", "quadrupole_coupling_size_MHz": 2.89, "highest_NQR_line_MHz": 0.862}, "Al3": {"Vzz_1e21_V_per_m2": -1.96, "asymmetry": 0.4, "isotope": "27Al", "quadrupole_coupling_size_MHz": 6.96, "highest_NQR_line_MHz": 2.03}}}, "structure": {"cell": {"a": 10.597, "b": 12.6, "c": 5.88}, "sites": [["La", "8j", 0.2268, 0.3643, 0], ["Pt", "4a", 0, 0, 0.25], ["Pt", "8j", 0.1107, 0.6373, 0], ["Al", "4b", 0.5, 0, 0.25], ["Al", "8g", 0, 0.2231, 0.25], ["Al", "8j", 0.1542, 0.0998, 0]], "relaxed_in": "r²SCAN", "starting_structure": "a guess, made by putting other elements into another crystal's structure, and relaxing or resizing it with learned potentials"}, "ground_state": {"method": "r²SCAN", "program": "dft", "energy_above_hull_meV_per_atom": 13, "magnetic_order": "none"}, "notes_on_the_results": {"notes": ["By Löwdin's projections in the DFT code, Pt1's d orbitals hold 8.97 electrons, and dxy + dx²−y² − (dxz + dyz)/2 − dz² is −0.05, with z along the axis of Vzz; Pt2's d orbitals hold 9.00 electrons, and dxy + dx²−y² − (dxz + dyz)/2 − dz² is −0.01, with z along the axis of Vzz. These counts move charge from anions to cations, so they compare only between sites with like neighbours, and to about 0.03 electron. A positive imbalance makes Vzz more positive, but uneven p orbitals, which aren't counted, often outweigh it.", "The gradient at Pt1 and Pt2 is what is left of large parts that cancel.", "At La, Al1, Al2 and Al3, a coarser mesh of k-points may change the gradient by up to a quarter, or by 0.04 × 10²¹ V/m² where it is small.", "We haven't compared a gradient at Pt1 and Pt2 with measurement, so the known error doesn't cover it."]}, "run_times": {"this_property": ["r²SCAN single point with electric field gradients (20 atoms, 540 k-points): 6.7 min on 4 vCPUs (Intel Xeon).", "r²SCAN single point with electric field gradients on a coarser k-mesh as a check (20 atoms, 288 k-points): 1.7 min on 4 vCPUs (Intel Xeon).", "r²SCAN single point (20 atoms, 288 k-points): 20 s on 16 vCPUs (AMD EPYC).", "Together these used 39 vCPU-minutes."]}}